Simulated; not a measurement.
{"formula": "InN", "space_group": "P6_3mc", "property": "the volume at which its energy is least, and the bulk modulus", "method": {"name": "AFQMC on the volume, starting from the crystal as relaxed in r²SCAN", "program": "Our DFT code; VASP 6.6.1", "by_quantity": ["bulk modulus: AFQMC, under hydrostatic pressure; in a supercell of 12 atoms, carried to the infinite crystal by the RPA", "volume: AFQMC; in a supercell of 12 atoms, carried to the infinite crystal by the RPA"], "in_general": "Auxiliary-field quantum Monte Carlo (AFQMC), without a constraint, in a supercell of up to 168 electrons, carried to the infinite crystal by Hartree–Fock and the random-phase approximation (RPA). It takes three volumes, without vibrations. For twelve simple crystals its volumes lay 0.9% above the measurements in Goldzak et al. (2022) on average, and r²SCAN's 1.2%. Its bulk moduli missed by 2% (at most 8%), and r²SCAN's by 3%. Our DFT code does the random walk, with harder atomic datasets than a ground state's, at their own cutoff. VASP gives Hartree–Fock and the RPA. Our own scripts choose the supercells, extrapolate in the basis and the k-mesh, and add the parts.", "caveats": ["Our DFT code calculated the energy by auxiliary-field quantum Monte Carlo (AFQMC) at 14.11, 15.59 and 17.23 Å³ per atom, in a supercell of 12 atoms at one k-point, with a basis made from PBEsol's orbitals. VASP carried it to the infinite crystal by the random-phase approximation (RPA) on Hartree–Fock orbitals. The cell's shape changes as it does under a slight pressure in r²SCAN. At each volume, r²SCAN relaxed the atoms.", "The errors are judged from the walk's noise, and from our tests on other crystals against measurements and in larger supercells."]}, "notes": ["Our DFT code calculated the energy by auxiliary-field quantum Monte Carlo (AFQMC) at 14.11, 15.59 and 17.23 Å³ per atom, in a supercell of 12 atoms at one k-point, with a basis made from PBEsol's orbitals. VASP carried it to the infinite crystal by the random-phase approximation (RPA) on Hartree–Fock orbitals. The cell's shape changes as it does under a slight pressure in r²SCAN. At each volume, r²SCAN relaxed the atoms.", "The errors are judged from the walk's noise, and from our tests on other crystals against measurements and in larger supercells. The curve's shape is r²SCAN's: the volume takes only its slope from AFQMC, and the bulk modulus its curvature too."], "structure": {"cell": {"a": 3.548, "c": 5.722}, "sites": [["In", "2b", "1/3", "2/3", 0], ["N", "2b", "1/3", "2/3", 0.3794]], "relaxed_in": "r²SCAN", "starting_structure": "a measured one from the Crystallography Open Database"}, "values": {"volume_by_AFQMC_in_Å³_per_atom": 15.48, "correction_by_AFQMC_to_the_volume_in_%": -0.7, "bulk_modulus_by_AFQMC_in_GPa": 144}, "notes_on_the_results": {"notes": ["Volume by AFQMC: 15.48 ± 0.16 Å³ per atom, with the atoms at rest, which is 0.7% smaller than r²SCAN's 15.59. The difference is no more than the error, so it doesn't settle which volume is the larger.", "Bulk modulus by AFQMC: 144 ± 10 GPa, at that volume. On the same path r²SCAN gives 139 GPa, at its own volume.", "From the smallest volume to the largest, AFQMC's energy changes by 9 meV per atom, and r²SCAN's by −12. Of AFQMC's, Hartree–Fock gives 1, the RPA's correlation 80 and the walk −72.", "Found in the same way, and set against r²SCAN's, the volume with Hartree–Fock alone is about the same, and with the RPA on Hartree–Fock orbitals it is about 3% smaller."], "on_the_method": {"uncertainty_of_the_calculation": {"bulk modulus": "10 GPa", "volume": "0.16 Å³ per atom"}}}, "run_times": {"this_calculation": ["Our DFT code, PBEsol ground state (4 atoms, 48 k-points): 4 s on 4 vCPUs (Intel Xeon).", "Our DFT code, r²SCAN relaxation in a fixed cell, 5 runs (4 atoms, 4,332 k-points): from 9 s (1 step) to 15 s (3 steps) on 16 vCPUs (Intel Xeon), summing to 62 s.", "Our DFT code, free-projection AFQMC energy with its PBEsol orbitals, 3 runs (12 atoms, 1 k-point, 108 correlated electrons, 351 orbitals): from 36 min (statistical error of 1.1 meV per atom) to 87 min (statistical error of 1.2 meV per atom) on 32 vCPUs, summing to 2.8 h."]}}